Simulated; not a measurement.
{"formula": "ScHf2In3", "space_group": "P4/mmm", "property": "relaxed structure and formation energy", "method": {"name": "r²SCAN", "program": "dft", "known_error": "On alloys and other crystals with few anions or none in our tests, it missed measured formation enthalpies by 0.05 eV per atom and volumes by 1.5% on average. Its competing phases and elements may have used any of our builds. Put on one zero, their energies agreed within 0.13 meV per atom in nine of ten, but about one magnetic run in fifty ended in another state."}, "notes": ["A learned potential took the relaxation's first steps, and DFT finished it. No distortion of lower symmetry was looked for, except any that an order of spins or orbitals brings, so the crystal may be unstable against one.", "The values with spin–orbit coupling rest on a further run, with no atom moved and the spins started along c. All the others leave it out.", "The hull is built from a list of measured and predicted phases of these elements, in the same method. Most of those were relaxed by a learned potential and then loosely by DFT, which in a few left the potential's cell as it was.", "In our tests the cohesive energies of 22 transition metals missed by 0.4 eV per atom on average, and a compound carries its elements' errors in proportion.", "The states at the Fermi level are averaged over about 0.1 eV.", "A label such as In1 counts that element's sites, in the structure's order.", "The formation energy is relative to hcp Sc (ferromagnetic in r²SCAN, unlike the real metal; the moments lower that metal by about 40 meV per Sc atom), hcp Hf and tetragonal In.", "Our list of phases has no other structure of this formula, so none was compared.", "r²SCAN can give a metal moments that are too large, or that the real one lacks, and can choose the wrong order."], "caution": "Some of these results are doubtful; see the notes after them.", "values": {"formation_energy_eV_per_atom": -0.356, "energy_above_hull_meV_per_atom": 1, "cohesive_energy_eV_per_atom": 4.35, "band_gap_eV": 0.0, "states_at_fermi_level_per_eV_per_atom": 0.51, "unenhanced_sommerfeld_coefficient_mJ_per_K2_per_mol_of_atoms": 1.19, "density_g_per_cm3": 9.57, "volume_Å3_per_atom": 21.59, "magnetic_order": "antiferromagnetic", "kind_of_order_is_decided_in_this_method": false, "net_moment_μB_per_formula_unit": 0.0, "formation_energy_with_spin_orbit_eV_per_atom": -0.359, "band_gap_with_spin_orbit_eV": 0.0, "states_at_fermi_level_with_spin_orbit_per_eV_per_atom": 0.51, "dimensions_of_bonding": 3, "is_polar": false, "nearest_neighbours_Å": {"Hf–In": 3.11, "In–In": 3.12, "Sc–Sc": 3.12}, "neighbours": {"Sc": "4 Sc at 3.12 Å and 8 In at 3.14 Å [cuboctahedron]", "Hf": "8 In (4 at 3.11 and 4 at 3.13 Å) and 4 Hf at 3.12 Å [cuboctahedron]", "In1": "8 Hf at 3.11 Å and 4 In at 3.12 Å [cuboctahedron]", "In2": "4 In at 3.12 Å, 4 Hf at 3.13 Å and 4 Sc at 3.14 Å [cuboctahedron]"}, "lowest_mixture_of_other_formulas": [{"formula": "HfIn", "space_group": "P4/mmm", "share_of_atoms": 0.667, "formation_energy_eV_per_atom": -0.257, "structure_is_by_analogy": true}, {"formula": "ScIn", "space_group": "P4/mmm", "share_of_atoms": 0.333, "formation_energy_eV_per_atom": -0.556, "structure_is_from": "the Materials Project"}], "energy_above_that_mixture_meV_per_atom": 1}, "structure": {"cell": {"a": 3.123, "c": 13.28}, "sites": [["Sc", "1a", 0, 0, 0], ["Hf", "2g", 0, 0, 0.3355], ["In", "1d", 0.5, 0.5, 0.5], ["In", "2h", 0.5, 0.5, 0.1683]], "relaxed_in": "r²SCAN", "before_relaxation": {"source": "a calculated one from the Alexandria database", "space_group": "P4/mmm", "cell": {"a": 3.128, "c": 13.404}, "sites": [["Sc", "1a", 0, 0, 0], ["Hf", "2g", 0, 0, 0.3361], ["In", "1d", 0.5, 0.5, 0.5], ["In", "2h", 0.5, 0.5, 0.168]]}}, "notes_on_the_results": {"notes": ["The magnetic order is undecided, since the lowest states are too close to rank with confidence."]}, "run_times": {"relaxation_and_ground_state": ["The learned potential PET-MAD, first guess at the structure, which DFT may not use (6 atoms): 12 s on 4 vCPUs (AMD EPYC).", "r²SCAN single point, 9 runs: from 8 s (6 atoms, 324 k-points, light settings) to 33 s (6 atoms, 1,024 k-points, spin-polarised) on 4 vCPUs (AMD EPYC), summing to 2.7 min.", "r²SCAN single point, 6 runs (spin-polarised): from 13 s (12 atoms, 200 k-points, light settings) to 68 s (24 atoms, 256 k-points) on 16 vCPUs (AMD EPYC), summing to 3.1 min.", "r²SCAN relaxation, 5 runs (spin-polarised, 4 steps): from 12 s (6 atoms, 288 k-points) to 59 s (24 atoms, 72 k-points) on 16 vCPUs (AMD EPYC), summing to 2.3 min.", "r²SCAN single point, 2 runs (12 atoms, spin-polarised, light settings): 46 s (196 k-points) and 53 s (200 k-points) on 4 vCPUs (AMD EPYC).", "r²SCAN single point with band energies (12 atoms, 512 k-points, bands at 120 k-points, spin-polarised): 46 s on 16 vCPUs (Intel Xeon).", "r²SCAN single point with density of states (12 atoms, 98 k-points, 784-point k-mesh for the density of states, spin-polarised): 18 s on 16 vCPUs (AMD EPYC).", "r²SCAN+SOC single point with density of states (12 atoms, 98 k-points, 784-point k-mesh for the density of states): 55 s on 16 vCPUs (AMD EPYC).", "Together these used 2.3 vCPU-hours."]}}